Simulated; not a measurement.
{"step": "Ni(tmeda)Cl2* + H* → Ni(tmeda)Cl* + HCl*", "abbreviations": {"tmeda": "tetramethylethylenediamine, C6H16N2"}, "face": "Ni(111)", "about": "Part of a network of reactions for the thermal atomic layer deposition of Ni on itself. The slab was cut from the crystal at rev-vdW-DF2's lattice (a = 3.497 Å), and is 6.1 Å thick, with its lowest 50% of atoms held. It's a magnet in rev-vdW-DF2, with up to 0.7 μB on an atom, and the learned potentials that proposed its structures take no spin. In rev-vdW-DF2's tests of this slab with Cl, CO and an adatom, a finer k-mesh than the energies' moved an energy of adsorption by up to 0.01 eV (0.8%), a wider cell (where the site was the same) by 0.007 eV (0.4%), and more held layers by 0.01 eV (0.6%), where the percentages are of those energies' mean size. r²SCAN+rVV10 makes the clean slab a stronger magnet than rev-vdW-DF2 does (0.81 μB an atom against 0.65), and can stand apart on it: counted from CH₄ and H₂, it puts a C atom 0.48 eV higher, against at most 0.13 on the pure metals without spin.", "method": "Plane-wave PAW DFT in our DFT code. rev-vdW-DF2 made the structures and vibrations, from starts that learned potentials proposed, and r²SCAN+rVV10, optB88-vdW and RPBE are single points on those structures. optB88-vdW is close kin to rev-vdW-DF2, so their agreement shows little, and RPBE has no dispersion, so it binds large fragments too weakly. A star marks what is adsorbed. Each fragment is alone in its cell on a clean face, where a film that grows is crowded and rough. Energies are electronic, with no zero-point energy unless they say so. The slab is Ni100, with its lowest 50 atoms held, in a cell of 1.32 nm² by 25 Å, with a dipole correction. Its k-mesh is 2×2 shifted for structures and 2×2 shifted for energies, which are extrapolated from a Gaussian smearing of 0.2 eV. Each energy had a search for lower electronic states. rev-vdW-DF2's also tested for a magnet, and the other methods have spin only where it found one. Reactants and products are each at their lowest found, and apart, from runs that aren't among those timed here. For a metal complex that any cycle doses, a whole silane, H2, O2, O3 and N2O, that is only among the forms in which it lands from the gas.", "search": "The learned potential PET-MAD began 36 scans and 80 guesses with the bonds half made, and refined the lowest.", "known_errors": ["Against 9 binding energies of H, O and small molecules on Ru, Rh and Ir, derived from measurements, the mean absolute error was 0.33 eV (29% of the mean size) in rev-vdW-DF2, 0.49 (43%) in r²SCAN+rVV10, 0.33 (29%) in optB88-vdW and 0.29 (25%) in RPBE. In rev-vdW-DF2, all of them were too strong. RPBE's error is mostly that of NH₃ and two alkanes, which it binds too weakly or not at all. In rev-vdW-DF2, 7 differences between them of over 0.2 eV (0.61 on average) were 25% off, and 100% had the right sign. So rev-vdW-DF2 missed our pass mark (0.2 eV and 25%, with differences under 50% off and 85% right in sign). Trends between faces are barely tested. No measured case had a halogen, a precursor or a large ligand, or was on Mo or a compound.", "In all 26 whole reactions that were checked against tabulated enthalpies (of metal halides, carbonyls and RuO₄), all four methods put the way from the gaseous precursor to the film too far uphill, by a mean 1.6 to 1.9 eV a molecule (47% to 57% of the mean size). Their spread doesn't show this error, and how it's shared among the steps is unknown.", "A random 162 steps were searched again on PET-MAD alone, about three times as hard and from another seed. In rev-vdW-DF2 its top was over 0.1 eV lower (about 14% of a typical barrier) in 24, and that much higher in 11. Only 10 of the lower ones were converged saddles that lead to the products, and those were at most 0.5 eV lower.", "As a test of the program alone, VASP made r²SCAN+rVV10 single points on the same structures for 1099 steps of smaller fragments without spin. Its barriers differed from our DFT code's by a mean 0.004 eV (0.6% of their mean size), and by at most 0.03."], "outcome": "Its barrier is unknown, which doesn't show that the step is slow. The search with the potential found no path from these reactants to these products.", "reaction_energy_eV": {"rev-vdW-DF2": 0.57, "r²SCAN+rVV10": 0.89, "optB88-vdW": 0.55, "RPBE": 0.45, "range": "0.44 eV, 72% of their mean size (0.34 eV without RPBE)", "signs": "agree"}, "notes": ["Ni(tmeda)Cl2* is taken as it lands from the gas, with no full bond from its Ni to the slab. A form with one may be much lower, and may be the one in which it lands on another face.", "Whatever has over nine atoms other than H is in a wider cell than the rest. Each energy is taken against its own cell's clean slab."], "run_times": ["a search for a fragment's poses with the learned potential PET-MAD (127 atoms): 1,421 s on 16 vCPUs (Intel Xeon).", "a search for a step's saddles with the learned potential PET-MAD (128 atoms): 1,446 s on 16 vCPUs (AMD EPYC)."]}